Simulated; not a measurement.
{"formula": "Ba3Sc4O9", "space_group": "R-3m", "property": "point defect", "of": {"defect": "Zr on Sc's site", "site": ["Sc", "6c", 0, 0, 0.1577]}, "method": {"name": "r²SCAN supercell at one k-point, searched from several starting structures in PBEsol, corrected for its size, and set against HSE06's band edges", "program": "VASP 6.6.1, with our DFT code for the band edges and the permittivity, and pydefect 0.10.1 for the correction", "known_error": "Twenty donors' levels were 0.15 eV from measured ones on average, but the seven deeper than 0.1 eV were 0.4 off and the worst 1.4; formation energies were 0.5 eV off for Schottky and Frenkel pairs, nearly all in halides, and a like calculation of neutral oxygen vacancies was 0.8 eV off."}, "notes": ["Where Zr has a partly filled d or f shell, its levels are less sure, since r²SCAN misplaces such a shell.", "Each charge's spin was chosen in PBEsol, at a k-point that splits degenerate levels, so a higher one may be the true one. Only the nearest neighbours are listed, so longer bonds may be left out. HSE06 often makes so wide a gap too narrow, by a few tenths of an eV or, in the widest, by over 2 eV, so levels may lie further from one edge or both than is given, and one just inside the true gap may be missed. The edges' error also passes into the formation energies of charged states, and of those with a shallow or localised carrier.", "The remaining notes are on the crystal's structure and ground state.", "The gap in r²SCAN is typically 20 to 30% too narrow, by our tests."], "caution": "Some of these results are doubtful; see the notes after them.", "values": {"host_band_gap_eV": 4.95, "stable_charges": null, "transition_levels": [{"charges": "+1/0", "above_valence_band_eV": null, "below_conduction_band_eV": null}, {"charges": "0/-1", "above_valence_band_eV": null, "below_conduction_band_eV": null}], "formation_energy_with_fermi_level_at_valence_band_top_eV": {"+1": -3.64, "0": null, "-1": 5.26}, "formation_energy_with_fermi_level_in_mid_gap_eV": -1.16, "growth_for_these_energies": {"favours_the_defect": "most", "chemical_potentials_from_elements_at_0_K_eV": {"Zr": -0.26, "Sc": -0.79}, "in_equilibrium_with": ["elemental Ba", "solid BaSc₂O₄ from the Materials Project", "solid BaZrO₃ from the Materials Project"]}, "unpaired_electrons": {"+1": 0, "0": 1, "-1": 2}}, "structure": {"cell": {"a": 5.789, "c": 23.816}, "sites": [["Ba", "3a", 0, 0, 0], ["Ba", "6c", 0, 0, 0.4211], ["Sc", "6c", 0, 0, 0.1577], ["Sc", "6c", 0, 0, 0.2821], ["O", "9e", 0.5, 0, 0], ["O", "18h", 0.1614, 0.8386, 0.7769]], "relaxed_in": "r²SCAN", "starting_structure": "a calculated one, made by putting other elements into a structure from the Materials Project or the Crystallography Open Database and relaxing it with the learned potential PET-OMat"}, "ground_state": {"method": "r²SCAN", "program": "our DFT code", "energy_above_hull_meV_per_atom": 0, "magnetic_order": "none"}, "notes_on_the_results": {"notes": ["Charges from +1 to −1 were calculated, in a supercell of 64 atoms whose images lie 10.4 Å apart. There, at one mean-value k-point, away from Γ, VASP relaxed ten defect structures with PBEsol, and then, with r²SCAN, the best at each charge that the defect held. A relaxation stops, often at its first step in the second functional, once it is predicted to gain under 4 meV more in the first or 8 meV in the second, and that gain is counted. One that runs out of steps may have up to 50 meV left. The size correction (after Kumagai and Oba) uses a static permittivity of 24 to 31 by axis. Of two sites it is on the one that is lowest at a charge of +1, by 0.20 eV in PBEsol. Its other charges were started only there, and on another site its levels may differ.", "Aligned by the mean electrostatic potential, HSE06's valence-band top lies 0.68 eV below r²SCAN's, and its conduction-band bottom 0.35 eV above r²SCAN's, whose gap is 3.92 eV with the supercell's settings. Unless it is said below, a deep level stays put while those edges move, so its depth changes by that edge's shift.", "The charges' crossing (+1/−1) lies 4.45 eV above the valence-band top.", "At a charge of +1, it has 6 O at 2.05 to 2.19 Å, where Sc had 6 O at 2.06 to 2.25 Å. At a charge of −1, with two unpaired electrons, it has 6 O at 2.08 to 2.25 Å, where Sc had 6 O at 2.06 to 2.25 Å. At a charge of 0 the defect has the localised electron. 33% of its orbital is on one Zr, with 24% in all on two Ba and 6% on one Sc nearby. The Zr's 6 bonds to O, of 2.05 to 2.19 Å, lengthen by between 0.02 and 0.09 Å.", "The following capture's numbers are only for information, and aren't settled, since the energy of one of its two charges isn't. At a charge of 0 the defect can capture a hole from the valence-band top, which frees 4.26 eV. The atoms then move, by 1.8 amu^½ Å in mass-weighted distance, and give 0.81 eV to phonons, so the emission peaks at 3.45 eV. Of that relaxation, 0.34 eV is the correction for the cell's size, mostly for the ions' polarisation beyond it. The motion and its forces are only those within the cell. By the forces that set off that motion, the phonons' mean energy is 58 meV, and so the Huang–Rhys factor is 14. That makes the band 0.51 eV wide at half its height in the cold, and 0.57 eV at 300 K. The two states' parabolas cross 3.7 eV up, which is the classical barrier to capture without light. Any error in HSE06's gap passes into these energies.", "At a charge of 0 the electron is loosely trapped. In our tests such ones came out up to 1.1 eV deeper than in HSE06, so that charge's energy and levels aren't settled.", "These numbers aren't settled, and are only for information. The charges that came out stable are +1, 0 and −1. With the Fermi level at the valence-band top, the formation energy came out at 0.62 eV at a charge of 0. A localised carrier's energy is from an orbital of the distorted cell without it, and moves with its band edge from r²SCAN to HSE06. Counted from the valence-band top, the runs put the level (+1/0) at 4.26 eV and the level (0/−1) at 4.64 eV.", "O₂ is taken as no richer than at 1000 K and 1 bar, and all else is at 0 K. With the Fermi level less than 3.64 eV above the valence-band top its energy is below zero, so it would form until it had pushed the Fermi level back."]}, "run_times": {"this_property": ["Our DFT code, r²SCAN single point (16 atoms, 49 k-points): 5 s on 4 vCPUs (AMD EPYC).", "Our DFT code, HSE06 single point with band energies (16 atoms, 25 k-points, bands at 4 k-points): 52 s on 16 vCPUs (AMD EPYC).", "Our DFT code, r²SCAN single point with band energies (16 atoms, 108 k-points, bands at 4 k-points): 9 s on 4 vCPUs (AMD EPYC).", "Our DFT code, r²SCAN DFPT Γ-point phonons, permittivity and Born charges with their ground state (16 atoms, 49 k-points, further k-points of its own for the field's response): 27 s on 16 vCPUs (AMD EPYC).", "pydefect, finite-size charge corrections, 15 runs: 2 to 3 s each on 4 vCPUs, summing to 36 s.", "Its runs, timed or not, include those on the perfect crystal, and any on an element, but not those behind its hull of competing phases."]}}